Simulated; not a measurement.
{"formula": "Sr2AuN", "space_group": "R3m", "property": "relaxed structure and formation energy", "method": {"name": "r²SCAN", "program": "our DFT code", "known_error": "On compounds other than oxides and halides in our tests, it missed measured formation enthalpies by 0.06 eV per atom and volumes by 1.6% on average. Its competing phases and elements may have used any of our builds. Put on one zero, their energies agreed within 0.13 meV per atom in nine of ten, but about one magnetic run in fifty ended in another state."}, "notes": ["A learned potential took the relaxation's first steps, and DFT finished it. No distortion of lower symmetry was looked for, except any that an order of spins or orbitals brings, so the crystal may be unstable against one.", "The values with spin–orbit coupling rest on a further run, with no atom moved. All the others leave it out. In our tests on six compounds, our DFT code and VASP differed by 0.01 eV per atom on average in the coupling's effect on the formation energy.", "The hull is built from a list of measured and predicted phases of these elements, in the same method. Most of those were relaxed by a learned potential and then loosely by DFT, which in a few left the potential's cell as it was.", "In our tests the cohesive energies of 22 transition metals missed by 0.4 eV per atom on average, and a compound carries its elements' errors in proportion.", "A label such as Sr1 counts that element's sites, in the structure's order.", "The formation energy is relative to fcc Sr (ferromagnetic in r²SCAN, unlike the real metal; the moments lower that metal by about 8 meV per Sr atom), fcc Au and N₂ molecules."], "structure": {"cell": {"a": 3.865, "c": 22.417}, "sites": [["Sr", "3a", 0, 0, 0], ["Sr", "3a", 0, 0, 0.212], ["Au", "3a", 0, 0, 0.439], ["N", "3a", 0, 0, 0.6055]], "relaxed_in": "r²SCAN", "before_relaxation": {"source": "a calculated one from the Alexandria database", "space_group": "R3m", "cell": {"a": 3.895, "c": 22.689}, "sites": [["Sr", "3a", 0, 0, 0], ["Sr", "3a", 0, 0, 0.2128], ["Au", "3a", 0, 0, 0.4393], ["N", "3a", 0, 0, 0.6058]]}}, "values": {"formation_energy_eV_per_atom": -0.736, "energy_above_hull_meV_per_atom": 15, "cohesive_energy_eV_per_atom": 3.69, "band_gap_eV": 0.81, "gap_is_direct": false, "least_direct_gap_eV": 0.89, "density_g_per_cm3": 6.63, "volume_Å3_per_atom": 24.17, "magnetic_order": "none", "formation_energy_with_spin_orbit_eV_per_atom": -0.709, "band_gap_with_spin_orbit_eV": 0.73, "least_direct_gap_with_spin_orbit_eV": 0.8, "dimensions_of_bonding": 3, "is_polar": true, "nearest_neighbours_Å": {"Sr–N": 2.61, "Sr–Au": 3.25}, "neighbours": {"Sr1": "3 N at 2.62 Å and 3 Au at 3.25 Å", "Sr2": "3 N at 2.61 Å and 3 Au at 3.27 Å", "Au": "6 Sr (3 at 3.25 and 3 at 3.27 Å)", "N": "6 Sr (3 at 2.61 and 3 at 2.62 Å) [NSr₆ octahedron, angles 85 to 96°]"}, "shortest_distances_of_other_pairs_Å": {"Sr–Sr": 3.52, "Au–Au": 3.86}, "lowest_mixture_of_other_formulas": [{"formula": "SrAu", "space_group": "P2_1/m", "share_of_atoms": 0.5, "formation_energy_eV_per_atom": -0.822, "structure_is_from": "the Materials Project"}, {"formula": "SrN", "space_group": "C2/m", "share_of_atoms": 0.5, "formation_energy_eV_per_atom": -0.679, "structure_is_from": "the Materials Project"}], "energy_above_that_mixture_meV_per_atom": 15}, "measured": ["Measured on Sr2AuN (Cmcm): volume 23.61 Å³/atom (diffraction)."], "notes_on_the_results": {"notes": ["Through its 3 N, each Sr shares edges with 3 Sr, and corners with 9 Sr (Sr–N–Sr 95 to 180°). That count leaves out Au.", "Another structure of this formula, a measured one (COD 1510242) in space group Cmcm, lies 12 meV per atom below the crystal. That structure has a formation energy of −0.748 eV per atom and 23.5 Å³ per atom, and is listed with 8 atoms in its primitive cell. On its own mesh of k-points, that structure's gap is 0.1 eV in r²SCAN (a full calculation, which looks between those k-points, may find it up to 1 eV narrower, or closed).", "No moments survive from a start with parallel spins.", "The band gap is indirect, from a point near k = (0.4, 0.2, 0.51) to the zone-boundary point k = (0, 0.5, 1). The least direct gap lies at the zone-boundary point k = (0, 0.5, 1). Here k is in the reciprocal axes of the conventional cell.", "At its size, the gap in r²SCAN is typically 20 to 40% too narrow, by our tests, and can be under half the real one."]}, "run_times": {"relaxation_and_ground_state": ["The learned potential PET-MAD, first guess at the structure, which DFT may not use (4 atoms): 13 s on 4 vCPUs (AMD EPYC).", "Our DFT code, r²SCAN single point, 3 runs (4 atoms): from 7 s (100 k-points, spin-polarised) to 10 s (400 k-points) on 4 vCPUs (AMD EPYC), summing to 24 s.", "Our DFT code, r²SCAN relaxation (4 atoms, 242 k-points, 5 steps): 12 s on 4 vCPUs (AMD EPYC).", "Our DFT code, r²SCAN single point with band energies, 3 runs (4 atoms, 256 k-points): from 7 s (bands at 15 k-points) to 14 s (bands at 155 k-points) on 4 vCPUs (AMD EPYC), summing to 30 s.", "Our DFT code, r²SCAN+SOC single point with band energies (4 atoms, 196 k-points, bands at 10 k-points): 13 s on 4 vCPUs (AMD EPYC).", "Together these used 6.1 vCPU-minutes."]}}